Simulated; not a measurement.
{"formula": "Bi2Ta3S6", "space_group": "P6_3/mcm", "property": "Bader charges", "method": {"name": "r²SCAN, with Bader's analysis of the density", "program": "our DFT code", "known_error": "In our tests on over 100 crystals, our DFT code's and VASP's mean charges of an element differed by 0.01 e in the median, and by about 0.3 e at most, in perchlorates, where our DFT code's match a calculation with all the electrons."}, "notes": ["A Bader charge is not an oxidation state: in a salt it's usually smaller, and in an alloy it also counts how the atoms share the space.", "Our own script averages the atoms' charges, and gives any maximum of the density on a bond between two like atoms of a non-metal or metalloid to those atoms.", "Electrons between the atoms, as in an electride, count as an atom's unless the density has a maximum there.", "The values leave out spin–orbit coupling."], "values": {"mean_charges_e": {"Bi": 0.52, "Ta": 1.71, "S": -1.03}, "mean_basin_volumes_Å3": {"Bi": 36.4, "Ta": 12.9, "S": 22.9}}, "structure": {"cell": {"a": 5.749, "c": 17.434}, "sites": [["Bi", "4d", "1/3", "2/3", 0], ["Ta", "6g", 0.3264, 0, 0.25], ["S", "4e", 0, 0, 0.1587], ["S", "8h", "1/3", "2/3", 0.1622]], "relaxed_in": "r²SCAN", "starting_structure": "a calculated one from the Materials Project"}, "ground_state": {"method": "r²SCAN", "program": "our DFT code", "energy_above_hull_meV_per_atom": 0, "magnetic_order": "none"}, "run_times": {"this_property": ["Our DFT code, r²SCAN single point with Bader charges (22 atoms, 243 k-points): 14 s on 16 vCPUs (AMD EPYC)."]}}